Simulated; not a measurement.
{"formula": "CuCo2Se4", "space_group": "C2/m", "property": "optical response and colour of a metal", "method": {"name": "r²SCAN", "program": "dft", "known_error": "In our tests on 21 metals, its reflectance near 633 nm missed the measured one by 4 percentage points in the median, but by 19 to 28 in copper, TiN and AuAl₂, and in an earlier test by 38 in VN."}, "notes": ["The spectrum is that of independent particles, without local fields or spin–orbit coupling. The free electrons' damping isn't calculated, but taken as 0.1 eV. The transitions between bands are smeared by 0.1 eV, and their lifetimes, which would smooth peaks and dips, are left out.", "A reflectance is a flat surface's at normal incidence, and the colour is that of its mirror reflection in daylight. They and ε are means over polarisations. The film is free-standing and has that mean ε, and the sunlight is AM1.5G. The sphere is far smaller than the wavelength, and a value for a range is a mean over photon energy.", "The lowest plasmon is taken as the first energy at which ε₁ rises through zero with an ε₂ under 2, or under 5 if that zero is sharp. The strongest peak of energy loss can lie far higher. Over 8 eV ε₁ often grazes zero, so the plasmon can be many eV wide, and another zero could have counted. Its energy hasn't been tested against measurement."], "values": {"unscreened_plasma_energy_of_free_electrons_eV": 2.9, "least_unscreened_plasma_energy_over_polarisations_eV": 2.19, "polarisation_of_plasmon_and_onset": "in the direction in which the crystal conducts best", "lowest_plasmon_eV": 21.13, "interband_onset_eV": null, "reflectance_percent": {"450 nm": 47, "550 nm": 55, "633 nm": 54, "650 nm": 52}, "permittivity_at_633_nm": {"ε1": 3.2, "ε2": 24}, "interband_ε2": {"0.5 eV": 18, "0.75 eV": 24, "1 eV": 24, "1.25 eV": 25, "1.5 eV": 19, "2 eV": 23, "3 eV": 8.8, "5 eV": 6.1}, "colour_CIELAB": {"L*": 79, "a*": -3, "b*": 7, "C*": 8}, "sunlight_absorbed_by_an_opaque_piece_percent": 48, "daylight_through_a_10_nm_film_percent": 24, "width_of_hyperbolic_range_eV": 0.0, "absorption_of_a_small_sphere_in_water_um2_per_um3": {"400 to 700 nm": 19, "700 to 1350 nm": 5.6}, "mean_interband_ε2_from_800_to_2500_nm": 23}, "structure": {"cell": {"a": 12.345, "b": 3.607, "c": 6.141, "beta": 118.84}, "sites": [["Cu", "2a", 0, 0, 0], ["Co", "4i", 0.2539, 0, 0.2435], ["Se", "4i", 0.1355, 0, 0.8004], ["Se", "4i", 0.3603, 0, 0.6917]], "relaxed_in": "r²SCAN", "starting_structure": "a calculated one from the Alexandria database"}, "ground_state": {"method": "r²SCAN", "program": "dft", "energy_above_hull_meV_per_atom": 97, "magnetic_order": "none"}, "notes_on_the_results": {"notes": ["The free electrons' plasma energy is 2.90 eV (3.2 at 49° from a, 3.2 along b and 2.2 at 20° from c). The plasmon is given for light polarised in the direction in which the crystal conducts best. That polarisation's ε₁ first rises through zero at 0.58 eV, but with an ε₂ of 26 that is too damped to count as a plasmon. The lowest zero that is sharp, or has little loss, is the plasmon at 21.13 eV.", "Up to 8 eV, the mean ε₂ of the transitions between bands has local peaks of 26 at 1.1 eV and 24 at 2.0 eV. For light polarised in the direction in which the crystal conducts best, the ε₂ of the transitions between bands is already over 1 at 0.3 eV, the lowest energy that is looked at, so no onset is given. A clear window, in which it stays under 1 just above the plasmon, is looked for only where the plasmon lies under 5 eV.", "At 633 nm, by axis, ε is 0.60 + 28i at 13° from c, 4.4 + 17i at 16° from a and 4.5 + 26i along b. Depending on the polarisation, the reflectance runs from 46 to 59%, a contrast of 13 points.", "The absorption of a small sphere of it in water has no strong, clear peak between 0.5 and 5 eV, but rises to 58 μm² per μm³ by 5 eV. The sphere's plasmon needs ε₁ near −3.5 and a small ε₂.", "From 2.62 eV to 3.99 eV, ε₁ is negative for one polarisation and positive for another, and that is the widest of several such stretches. But to count as hyperbolic it has to be larger in size than ε₂ in both, and no such range is 0.05 eV wide. Within that stretch it comes nearest at 2.96 eV, where ε is −3.3 + 9.9i along b and 2.1 + 8.6i nearly perpendicular to the bc plane.", "The remaining notes are on the crystal's structure and ground state.", "The crystal lies 97 meV per atom above another structure of this formula, one built by analogy with a form of CuRh₂Se₄, in space group Fd-3m."]}, "run_times": {"this_property": ["r²SCAN single point with independent-particle optics (7 atoms, 480 k-points, 240-point k-mesh for the optics, 105 bands, k·p interpolation between the k-points): 1.9 min on 4 vCPUs (Intel Xeon)."]}}